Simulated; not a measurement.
{"formula": "NaBiIn2Cl6", "space_group": "P2_1/c", "property": "orbital make-up of the electronic states", "method": {"name": "r²SCAN+rVV10, with Löwdin's projections of the states", "program": "our DFT code", "known_error": "In our tests on 61 crystals, our DFT code and VASP agreed within 0.05 eV on a centre and 1 point on a share nine times in ten, but another choice of orbitals often changes a share by 10 to 60% of itself, and typically moves a centre by 0.1 eV, or by 0.3 for an early metal's d and 0.7 for a metal's p."}, "notes": ["Our DFT code projects the states on free atoms' orbitals, made orthogonal by Löwdin's method, and our own script averages over energy, so counts and shares are approximate.", "A shell's centre is the mean energy of the middle 80% of its filled states, over all its element's atoms, and its marks are the means around their 10% and 90% points. Its count includes its share of the bonds, so a formally empty shell has one too.", "Energies are from the valence-band top, and states are counted down to −17 eV. A shell may have gaps between its marks, so its centre is a mean and needn't be a level. Weight in a distant band can pull a mark far out, and the centre too.", "The shares of the highest filled and the lowest empty state are means over any states that are degenerate with them. Those within 0.3 eV can differ, since a flatter band nearby can outweigh that state.", "The rest of the states lies in shells that aren't named, such as most elements' outer s, or in no orbital, as between the atoms. Most metals' empty p shells aren't projected on, so their neighbours' counts and shares take in part of that weight.", "These states are calculated without spin–orbit coupling, which would split Bi 6p and In 5p.", "The remaining notes are on the crystal's structure and ground state.", "Without spin–orbit coupling, the gap in r²SCAN+rVV10 of a compound of Pb, Bi or Po can be far wider than the real one, as it is in PbTe and Bi₂Te₃.", "With spin–orbit coupling a gap in r²SCAN+rVV10 is usually too narrow, so it needn't be nearer the real one than the gap without."], "values": {"filled_shells": {"Bi 6s": {"electrons_per_atom": 2.0, "centre_eV": -9.64, "lower_mark_eV": -13.7, "upper_mark_eV": -2.0}, "Bi 6p": {"electrons_per_atom": 1.8, "centre_eV": null, "lower_mark_eV": null, "upper_mark_eV": -3.7}, "In 5s": {"electrons_per_atom": 2.0, "centre_eV": -1.82, "lower_mark_eV": -4.4, "upper_mark_eV": -0.1}, "In 5p": {"electrons_per_atom": 0.7, "centre_eV": null, "lower_mark_eV": null, "upper_mark_eV": -2.0}, "Cl 3p": {"electrons_per_atom": 5.5, "centre_eV": -2.64, "lower_mark_eV": -4.2, "upper_mark_eV": -1.4}}, "shares_within_0.3_eV_of_the_valence_band_top_percent": {"In 5s": 55, "Cl 3p": 42, "In 5p": 1, "the rest": 1}, "shares_within_0.3_eV_of_the_conduction_band_bottom_percent": {"Bi 6p": 50, "In 5p": 17, "Cl 3p": 17, "In 5s": 1, "the rest": 16}, "shares_of_the_highest_filled_state_percent": {"In 5s": 52, "Cl 3p": 46, "Bi 6s": 1, "the rest": 1}, "shares_of_the_lowest_empty_state_percent": {"Bi 6p": 47, "In 5p": 16, "Cl 3p": 14, "In 5s": 1, "the rest": 22}}, "structure": {"cell": {"a": 7.001, "b": 7.729, "c": 12.495, "beta": 122.95}, "sites": [["Na", "2a", 0, 0, 0], ["Bi", "2d", 0.5, 0, 0.5], ["In", "4e", 0.2205, 0.0808, 0.7495], ["Cl", "4e", 0.1318, 0.1818, 0.4565], ["Cl", "4e", 0.2808, 0.6932, 0.4541], ["Cl", "4e", 0.356, 0.0227, 0.2501]], "relaxed_in": "r²SCAN+rVV10", "starting_structure": "a calculated one from the Alexandria database"}, "ground_state": {"method": "r²SCAN+rVV10", "program": "our DFT code", "energy_above_hull_meV_per_atom": 91, "magnetic_order": "none"}, "notes_on_the_results": {"notes": ["Part of Bi 6p lies far down, among the s bands, which pull its lower mark down to −14.9 eV, and can pull its centre too, which comes out at −5.51 eV, so neither is given as a value.", "Part of In 5p lies far down, among the s bands, which pull its lower mark down to −15.1 eV, and can pull its centre too, which comes out at −5.12 eV, so neither is given as a value."]}, "run_times": {"this_property": ["Our DFT code, r²SCAN+rVV10 single point with density of states (20 atoms, 48 k-points, 336-point k-mesh for the density of states): 78 s on 16 vCPUs (Intel Xeon)."]}}